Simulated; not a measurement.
{"formula": "C13H14FNO2S2Si", "space_group": "P-1", "property": "relaxed structure and formation energy", "method": {"name": "r²SCAN+rVV10", "program": "dft", "known_error": "On molecular and organic crystals with hydrogen in our tests, none with a Hubbard U, it put 14 formation energies 0.1 eV per atom below their measured enthalpies, and made volumes 5% too small, on average. Its competing phases and elements may have used any of our builds. Put on one zero, their energies agreed within 0.13 meV per atom in nine of ten, but about one magnetic run in fifty ended in another state."}, "notes": ["The hull is built from a list of measured and predicted phases of these elements, in the same method. Most of those were relaxed by a learned potential and then loosely by DFT, which in a few left the potential's cell as it was.", "The formation energy leaves out zero-point energy, which matters with so much hydrogen.", "The cohesive energy is relative to free atoms, and not to free molecules.", "An organic compound can lie far above the hull and still keep, since its bonds change only over high barriers.", "The groups are judged by their atoms' distances, and leave out bonds to metals.", "A label such as H1 counts that element's sites, in the structure's order.", "Our list of phases has no other structure of this formula, so none was compared.", "In a crystal of molecules, the gap in r²SCAN+rVV10 was typically 35 to 45% narrower than by G₀W₀ in our tests."], "values": {"formation_energy_eV_per_atom": -0.145, "energy_above_hull_meV_per_atom": 390, "cohesive_energy_eV_per_atom": 4.71, "band_gap_eV": 3.14, "gap_is_direct": true, "least_direct_gap_eV": 3.14, "density_g_per_cm3": 1.47, "volume_Å3_per_atom": 10.85, "magnetic_order": "none", "covalent_groups_of_non_metals_per_formula_unit": {"C13H14FNO2S2Si": 1}, "dimensions_of_bonding": 0, "is_polar": false, "nearest_neighbours_Å": {"H–C": 1.08, "C–C": 1.21, "N–C": 1.3, "C–F": 1.38, "O–S": 1.44, "C–S": 1.73, "Si–C": 1.85}, "neighbours": {"N": "2 C at 1.30 and 1.37 Å (109° apart)", "H1, H2, H3, H4, H5, H6, H7, H8, H9, H10, H11, H12, H13 and H14": "1 C at 1.08 to 1.10 Å", "Si": "4 C (1 at 1.85, 2 at 1.86 and 1 at 1.87 Å) [SiC₄ tetrahedron]", "C1": "1 N at 1.30 Å and 2 S at 1.73 and 1.76 Å", "C2": "1 N at 1.37 Å and 2 C at 1.40 and 1.42 Å", "C3, C4, C9 and C10": "1 H at 1.08 to 1.09 Å and 2 C at 1.38 to 1.41 Å (C–C–C 117 to 122°)", "C5": "1 H at 1.10 Å, 1 F at 1.38 Å, 1 C at 1.43 Å (F–C–C 112°) and 1 S at 1.84 Å", "C6, C12 and C13": "3 H at 1.09 Å and 1 Si at 1.86 to 1.87 Å", "C7": "2 C at 1.39 and 1.42 Å (122° apart) and 1 S at 1.73 Å", "C8": "2 C at 1.21 and 1.43 Å (177° apart)", "C11": "1 C at 1.21 Å and 1 Si at 1.85 Å (C–C–Si 176°)", "O1 and O2": "1 S at 1.44 Å", "S1": "2 O at 1.44 Å (121° apart) and 2 C at 1.76 and 1.84 Å", "S2": "2 C at 1.73 Å (88° apart)", "F": "1 C at 1.38 Å"}, "lowest_mixture_of_other_formulas": [{"formula": "CH4", "space_group": "I-43m", "share_of_atoms": 0.343, "formation_energy_eV_per_atom": -0.258, "structure_is_from": "the Materials Project"}, {"formula": "C", "share_of_atoms": 0.314}, {"formula": "(NH4)2S5", "space_group": "P2_1/c", "share_of_atoms": 0.147, "formation_energy_eV_per_atom": -0.3, "structure_is_from": "the Materials Project"}, {"formula": "(NH4)2SiF6", "space_group": "P6_3mc", "share_of_atoms": 0.083, "formation_energy_eV_per_atom": -1.766, "structure_is_from": "the Materials Project"}, {"formula": "SiO2", "space_group": "P3_221", "share_of_atoms": 0.073, "formation_energy_eV_per_atom": -3.055, "structure_is_from": "the Materials Project"}, {"formula": "H2O", "space_group": "R-3", "share_of_atoms": 0.029, "formation_energy_eV_per_atom": -1.067, "structure_is_from": "the Materials Project"}, {"formula": "S", "share_of_atoms": 0.01}], "energy_above_that_mixture_meV_per_atom": 390}, "structure": {"cell": {"a": 6.926, "b": 8.569, "c": 13.303, "alpha": 74.7, "beta": 75.69, "gamma": 87.06}, "sites": [["N", "2i", 0.1007, 0.3421, 0.1549], ["H", "2i", 0.0831, 0.8082, 0.1148], ["H", "2i", 0.0759, 0.1471, 0.6806], ["H", "2i", 0.1113, 0.9473, 0.7525], ["H", "2i", 0.1775, 0.2212, 0.9791], ["H", "2i", 0.1871, 0.3232, 0.4853], ["H", "2i", 0.1669, -0.0012, 0.6108], ["H", "2i", 0.3357, 0.6725, 0.4271], ["H", "2i", 0.3877, 0.8703, 0.1925], ["H", "2i", 0.3864, 0.2355, 0.8201], ["H", "2i", 0.4296, 0.7302, 0.0489], ["H", "2i", 0.3849, 0.0217, 0.8742], ["H", "2i", 0.4137, 0.3852, 0.5797], ["H", "2i", 0.4644, 0.7283, 0.5116], ["H", "2i", 0.4695, 0.3701, 0.1141], ["Si", "2i", 0.4317, 0.0997, 0.6756], ["C", "2i", 0.0032, 0.3989, 0.2337], ["C", "2i", 0.0284, 0.6838, 0.9026], ["C", "2i", 0.0245, 0.2547, 0.0069], ["C", "2i", 0.1215, 0.7614, 0.0442], ["C", "2i", 0.1432, 0.2751, 0.4254], ["C", "2i", 0.1729, 0.0423, 0.6801], ["C", "2i", 0.2295, 0.6431, 0.8641], ["C", "2i", 0.2818, 0.1621, 0.3864], ["C", "2i", 0.3193, 0.7179, 0.0062], ["C", "2i", 0.3768, 0.6599, 0.9156], ["C", "2i", 0.3994, 0.0631, 0.3581], ["C", "2i", 0.4552, 0.1223, 0.8077], ["C", "2i", 0.4803, 0.7114, 0.4314], ["O", "2i", 0.0186, 0.4384, 0.6268], ["O", "2i", 0.3198, 0.5182, 0.2633], ["S", "2i", 0.1213, 0.4604, 0.3205], ["S", "2i", 0.2508, 0.5734, 0.7513], ["F", "2i", 0.0471, 0.7896, 0.5317]], "relaxed_in": "r²SCAN+rVV10", "before_relaxation": {"source": "a measured one from the Crystallography Open Database", "space_group": "P-1", "cell": {"a": 6.993, "b": 8.711, "c": 13.512, "alpha": 74.66, "beta": 75.88, "gamma": 85.75}, "sites": [["N", "2i", 0.1032, 0.344, 0.1547], ["H", "2i", 0.0813, 0.8069, 0.1001], ["H", "2i", 0.0955, 0.1328, 0.687], ["H", "2i", 0.14, 0.9536, 0.7462], ["H", "2i", 0.1603, 0.2231, 0.9848], ["H", "2i", 0.1813, 0.3115, 0.4781], ["H", "2i", 0.1824, 0.0063, 0.6201], ["H", "2i", 0.3537, 0.685, 0.4253], ["H", "2i", 0.3915, 0.8672, 0.199], ["H", "2i", 0.3937, 0.2128, 0.8212], ["H", "2i", 0.4083, 0.7328, 0.0397], ["H", "2i", 0.4191, 0.024, 0.8606], ["H", "2i", 0.4203, 0.3671, 0.5811], ["H", "2i", 0.4726, 0.7377, 0.498], ["H", "2i", 0.4961, 0.3673, 0.1089], ["Si", "2i", 0.4395, 0.0976, 0.6765], ["C", "2i", 0.0045, 0.4031, 0.2304], ["C", "2i", 0.0255, 0.6825, 0.9024], ["C", "2i", 0.0276, 0.2535, 0.0096], ["C", "2i", 0.1156, 0.7643, 0.0401], ["C", "2i", 0.1376, 0.2815, 0.4206], ["C", "2i", 0.1841, 0.0409, 0.6832], ["C", "2i", 0.2247, 0.6405, 0.8659], ["C", "2i", 0.2768, 0.1649, 0.3832], ["C", "2i", 0.3124, 0.7204, 0.0033], ["C", "2i", 0.3701, 0.6601, 0.9161], ["C", "2i", 0.3912, 0.0649, 0.3575], ["C", "2i", 0.4686, 0.1194, 0.805], ["C", "2i", 0.4824, 0.7177, 0.4289], ["O", "2i", 0.018, 0.4345, 0.6328], ["O", "2i", 0.316, 0.513, 0.2636], ["S", "2i", 0.1195, 0.4621, 0.3175], ["S", "2i", 0.2476, 0.5675, 0.7559], ["F", "2i", 0.049, 0.7793, 0.5396]]}}, "measured": ["Measured at 100 K: a = 6.993 Å, b = 8.711 Å, c = 13.512 Å, α = 74.66°, β = 75.88° and γ = 85.75° (Journal of Organic Chemistry, 2012; COD 4027533). The relaxed volume is 4.2% smaller. In the measured cell, the relaxed fractional coordinates put every atom but H within 0.13 Å of its measured place, and every H within 0.27 Å. A measured place of H is often rough, above all where it was found with X-rays, which hardly see H and put it too near the atom that it is bonded to."], "notes_on_the_results": {"notes": ["DFT reaches this structure both by itself and after a learned potential has taken the relaxation's first steps. No distortion of lower symmetry was looked for, except any that an order of spins or orbitals brings, so the crystal may be unstable against one.", "The strongest bonds, judged by their lengths, form separate H₁₄SiC₁₃O₂NS₂F groups, and the shortest contact between those is H–H at 2.22 Å. Between atoms other than H it is O–S at 3.01 Å.", "The formation energy is relative to N₂ molecules, H₂ molecules, diamond Si, graphite, O₂ molecules, orthorhombic S₈ and F₂ molecules.", "No moments survive from a start with parallel spins.", "The band gap is direct, at the zone-boundary point k = (0, 0, 0.5). Here k is in the reciprocal axes of the conventional cell."]}, "run_times": {"relaxation_and_ground_state": ["The learned potential PET-MAD, first guess at the structure, which DFT may not use (68 atoms): 51 s on 4 vCPUs (Intel Xeon).", "r²SCAN+rVV10 single point, 2 runs (68 atoms, 18 k-points, spin-polarised): 11 to 35 s each on 16 vCPUs.", "r²SCAN+rVV10 relaxation, 4 runs (68 atoms): from 37 s (18 k-points, 2 steps) to 58 s (18 k-points, 14 steps) on 16 vCPUs (Intel Xeon), summing to 3.1 min.", "r²SCAN+rVV10 single point with band energies, 2 runs (68 atoms, 18 k-points): 34 s (bands at 24 k-points) and 89 s (bands at 89 k-points) on 16 vCPUs (Intel Xeon).", "Together these used 98 vCPU-minutes."]}}